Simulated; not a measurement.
{"formula": "Ba2PdF6", "space_group": "Cmce", "property": "Seebeck coefficient against doping and temperature", "of": {"carriers": "holes"}, "method": {"name": "Boltzmann equation at a constant relaxation time, on r²SCAN's bands with spin–orbit coupling", "program": "The DFT code and BoltzTraP2 26.3.1", "known_error": "In our only tests with gaps over 1 eV in r²SCAN, on three oxides and TiCoSb, whose gaps reach 2.2 eV, it fell short of all 14 measured coefficients, typically by a third. Our checks add no k-points between the lines that a note describes, so a value can occasionally be off by several times what they show, above all where many bands cross near an edge, as in a supercell."}, "notes": ["Each mass is that of one parabolic band with as many holes and the same conductivity or Seebeck coefficient.", "While one sign of carrier conducts, the coefficient depends on how the relaxation time changes with energy, and not on its length. The second set of values has scattering in proportion to the density of states, which in doped crystals missed measurements by more, nearly always falling short, and sometimes had the wrong sign.", "Doping only moves the Fermi level in the static crystal's bands, which is crude at 10²¹ per cm³. Phonon drag and polarons are left out, and whether the crystal can be so doped or so heated isn't calculated.", "The remaining notes are on the crystal's structure and ground state.", "In our tests on compounds of Rh, Ir, Pd, Pt or Au with oxygen or a halogen, the gap in r²SCAN was typically 30 to 50% narrower than HSE06's, which may itself be too wide."], "caution": "Some of these results are doubtful; see the notes after them.", "values": {"net_doping_per_cm3": [1e+18, 1e+19, 1e+20, 1e+21], "seebeck_coefficient_microvolt_per_K": {"300 K": [808, 609, 410, 206], "600 K": [812, 613, 414, 210], "900 K": [819, 621, 422, 218]}, "seebeck_coefficient_with_scattering_by_density_of_states_microvolt_per_K": {"300 K": [809, 610, 411, 206], "600 K": [811, 612, 413, 208], "900 K": [818, 620, 421, 218]}, "seebeck_coefficient_by_axis_microvolt_per_K": {"a": {"300 K": [842, 644, 445, 240], "600 K": [830, 632, 433, 228], "900 K": [832, 634, 435, 232]}, "b": {"300 K": [805, 606, 407, 202], "600 K": [810, 611, 412, 208], "900 K": [817, 619, 420, 216]}, "c": {"300 K": [811, 613, 414, 209], "600 K": [814, 615, 416, 212], "900 K": [821, 622, 423, 220]}}, "conductivity_over_relaxation_time_1e18_per_ohm_m_s": {"300 K": [0.001, 0.01, 0.1, 0.96], "600 K": [0.00056, 0.0056, 0.056, 0.52], "900 K": [0.00037, 0.0037, 0.037, 0.34]}, "conductivity_over_relaxation_time_by_axis_1e18_per_ohm_m_s": {"a": {"300 K": [7.7e-06, 7.7e-05, 0.00077, 0.0076], "600 K": [5.1e-06, 5.1e-05, 0.00051, 0.0049], "900 K": [3.6e-06, 3.6e-05, 0.00036, 0.0034]}, "b": {"300 K": [0.0016, 0.016, 0.16, 1.5], "600 K": [0.00088, 0.0087, 0.087, 0.8], "900 K": [0.00057, 0.0057, 0.057, 0.52]}, "c": {"300 K": [0.0014, 0.014, 0.14, 1.4], "600 K": [0.0008, 0.008, 0.08, 0.74], "900 K": [0.00053, 0.0053, 0.053, 0.49]}}, "undoped_seebeck_coefficient_microvolt_per_K": {"900 K": -64}, "undoped_seebeck_coefficient_with_scattering_by_density_of_states_microvolt_per_K": {"900 K": -251}, "undoped_seebeck_coefficient_by_axis_microvolt_per_K": {"a": {"900 K": null}, "b": {"900 K": -14}, "c": {"900 K": -95}}, "undoped_conductivity_over_relaxation_time_1e18_per_ohm_m_s": {"900 K": 5.7e-06}, "undoped_conductivity_over_relaxation_time_by_axis_1e18_per_ohm_m_s": {"a": {"900 K": null}, "b": {"900 K": 8.4e-06}, "c": {"900 K": 8.4e-06}}, "undoped_carriers_of_each_sign_per_cm3": {"900 K": 7200000000000000.0}, "fermi_level_below_the_valence_band_top_eV": {"300 K": [-0.21, -0.15, -0.09, -0.03], "600 K": [-0.45, -0.34, -0.22, -0.09], "900 K": [-0.7, -0.52, -0.34, -0.16]}, "conductivity_mass_in_electron_masses": {"300 K": [27, 27, 27, 29], "600 K": [50, 50, 51, 54], "900 K": [76, 76, 77, 83]}, "seebeck_mass_in_electron_masses": {"300 K": [11, 11, 11, 10], "600 K": [5.9, 5.9, 5.8, 5.2], "900 K": [4.2, 4.1, 4.1, 3.7]}, "highest_power_factor_over_relaxation_time_1e10_W_per_m_K2_s": {"300 K": 4.1, "600 K": 2.3, "900 K": 1.6}, "doping_at_that_power_factor_per_cm3": {"300 K": 1e+21, "600 K": 1e+21, "900 K": 1e+21}, "seebeck_coefficient_at_that_power_factor_microvolt_per_K": {"300 K": 206, "600 K": 210, "900 K": 218}, "gap_of_these_bands_eV": 2.15}, "structure": {"cell": {"a": 17.09, "b": 6.199, "c": 6.193}, "sites": [["Ba", "8d", 0.3396, 0, 0], ["Pd", "4a", 0, 0, 0], ["F", "8e", 0.25, 0.244, 0.25], ["F", "16g", 0.0825, 0.1581, 0.8416]], "relaxed_in": "r²SCAN", "starting_structure": "a measured one from the Crystallography Open Database"}, "ground_state": {"method": "r²SCAN", "program": "dft", "energy_above_hull_meV_per_atom": 0, "magnetic_order": "none"}, "notes_on_the_results": {"notes": ["The holes are so heavy that they may hop rather than move in bands, which the calculation assumes.", "The bands have a gap of 2.15 eV, against a gap of 2.21 eV without spin–orbit coupling.", "Within 0.3 eV of their top, the valence bands have maxima at the zone-boundary point k = (1, 0, 0) (one valley), at the zone-boundary point k = (0.5, 0.5, 0.5) (one valley), at Γ (one valley, 0.03 eV lower) and at the zone-boundary point k = (1, 0, 0.5) (one valley, shared by 2 bands, 0.24 eV lower). Here k is in the reciprocal axes of the conventional cell. Valleys with a barrier of under 15 meV between them count as one. Where two bands cross, the interpolation can make the crossing look like a valley.", "The sums count the calculated bands' states within 1.2 eV of the band edges, with BoltzTraP2's limit on the Fermi function's argument (fd._FD_XMAX) set to 60. For the second set, our script finds the mean squared velocity at each energy in bins of 0.005 meV, on up to eight randomly shifted k-meshes.", "BoltzTraP2 interpolated the bands from 96 k-points that symmetry leaves distinct, and misses further points near the edges by about 1 meV. The crystal's lattice planes lie up to 8.5 Å apart, so each k-point near a band edge was put on a line of 16 across the zone, at right angles to those planes. As a check, the sums were repeated with lines of half as many, and with a Fourier series that is smoother from one line to the next, each time with other random shifts. That changes the given tables of Seebeck coefficients and conductivities by 3% or less, with a coefficient's size taken as at least 86 μV/K and at most 500. Any that it changes by over 5%, or doesn't give, is null, as is an axis's coefficient wherever its conductivity is. So is any mass or power factor that rests on one, or itself changes by over 10%, or whose best doping isn't settled.", "The undoped values hang on the gap, and the coefficient above all on the assumption that electrons and holes have the same relaxation time. At 900 K they hold only for a perfect crystal, since a real one's defects can outnumber so few carriers. At 300 and 600 K so few carriers cross the gap that they aren't given.", "The values without an axis are for grains of all orientations side by side. It can conduct under 5% as well along a as it does at best, so the coefficient there is of little use.", "The highest power factor is sought among the dopings of 10¹⁷ to 10²¹ per cm³ that give the coefficient the carriers' own sign, and leave the Fermi level within 0.5 eV of the gap. At 300, 600 and 900 K it is still rising at one of those limits."]}, "run_times": {"this_property": ["r²SCAN+SOC single point with band energies, 3 runs (18 atoms, 36 k-points): from 28 s (bands at 27 k-points) to 30 s (bands at 75 k-points) on 16 vCPUs, summing to 88 s.", "BoltzTraP2, band interpolation and Boltzmann transport, 3 runs (18 atoms, 10 bands): from 7 s (54 irreducible k-points) to 10 s (96 irreducible k-points) on 4 vCPUs (AMD EPYC), summing to 27 s.", "BoltzTraP2, band interpolation and search for valleys (18 atoms, 10 bands, 27 irreducible k-points): 2 s on 4 vCPUs (AMD EPYC).", "Together these used 25 vCPU-minutes."]}}